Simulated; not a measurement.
{"formula": "BaPrMn2O6", "space_group": "P4/mmm", "property": "magnetic ordering temperature, exchange couplings and magnons", "method": {"name": "r²SCAN linear response, with a classical Monte Carlo", "program": "Our DFT code and UppASD 6.0.2"}, "notes": ["The spins are turned slightly, with all the electrons free to relax, and the energy is mapped on E = −Σ J e·e over pairs of unit vectors, so a positive J favours parallel spins.", "The response leaves out the U with which the crystal was relaxed.", "The Curie–Weiss temperature is much rougher than an ordering temperature, and can have the wrong sign where couplings compete.", "A coupling's neighbours are the number of such pairs that an atom of its first site has, on average.", "The remaining notes are on the crystal's structure and ground state.", "Pr is calculated as trivalent, with its 4f electrons held in the core, so their moment and levels are left out. Its PAW file is pslibrary's, regenerated with an added f projector that was set by agreement with VASP.", "r²SCAN+U can choose the wrong magnetic order, or give one to a crystal that really has none."], "caution": "Some of these results are doubtful; see the notes after them.", "structure": {"cell": {"a": 3.903, "c": 7.797}, "sites": [["Ba", "1a", 0, 0, 0], ["Pr", "1b", 0, 0, 0.5], ["Mn", "2h", 0.5, 0.5, 0.2528], ["O", "1c", 0.5, 0.5, 0], ["O", "1d", 0.5, 0.5, 0.5], ["O", "4i", 0, 0.5, 0.2712]], "relaxed_in": "r²SCAN+U (U = 1.7 eV on Mn)", "starting_structure": "a calculated one from the Materials Project"}, "values": {"curie_temperature_without_4f_moments_K": 343, "mean_field_temperature_without_4f_moments_K": 411, "curie_weiss_temperature_without_4f_moments_K": 411, "model_keeps_the_order": true, "magnon_bandwidth_meV": 101, "spin_wave_stiffness_meV_Å2": 348, "exchange_stiffness_pJ_per_m": 8.2, "mean_spins_with_what_they_induce_μB": {"Mn": 3.5}, "chief_couplings": [{"pair": "Mn–Mn", "distance_Å": 3.86, "neighbours": 1, "J_meV": 18.9}, {"pair": "Mn–Mn", "distance_Å": 3.9, "neighbours": 4, "J_meV": 12.7}, {"pair": "Mn–Mn", "distance_Å": 3.94, "neighbours": 1, "J_meV": -0.4}, {"pair": "Mn–Mn", "distance_Å": 5.49, "neighbours": 4, "J_meV": -0.8}, {"pair": "Mn–Mn", "distance_Å": 5.55, "neighbours": 4, "J_meV": 0.29}, {"pair": "Mn–Mn", "distance_Å": 7.8, "neighbours": 6, "J_meV": 5.4}, {"pair": "Mn–Mn", "distance_Å": 11.65, "neighbours": 1, "J_meV": 1.2}]}, "ground_state": {"method": "r²SCAN+U", "program": "our DFT code", "energy_above_hull_meV_per_atom": 1, "magnetic_order_without_4f_moments": "ferromagnetic"}, "notes_on_the_results": {"notes": ["An oxide or a halide without a gap is often a false metal, whose couplings can be far from the real crystal's.", "In this calculation it is a metal. The 4f spins of Pr are left out, since those electrons are held in the core. So these results are for the other spins alone. In the real crystal the 4f spins couple to those, which can change the order, its temperature and its magnons, most where the other spins' own couplings are weak.", "All of one atom's couplings add up to: Mn +106 meV. The model fades them out between 12 and 24 Å, and each sum is of the faded ones, though the chief couplings are given whole.", "In the model this order is stable against every small turn, so no spiral, canting or other order lies lower.", "The magnons are from linear spin-wave theory without anisotropy. The higher magnons would be broadened by the electrons' spin flips.", "The response is on a k-mesh of 1,183 points, with a smearing of 0.1 eV.", "A metal's distant couplings converge slowly. In our test on 142 metals of up to 16 atoms, by the force theorem, a k-mesh 1.5 times as fine, with the couplings faded out by 36 Å, changed the mean-field temperature by a median 1%. It changed those stiffnesses and magnon speeds that we would give as values by a median 3%, and one in ten by over 14%, and it reversed the order's stability against small turns in 9 of the metals.", "The remaining notes are on the crystal's structure and ground state.", "The Mn ions lie on a symmetry axis and, by a rough count from the net moment, may have their d level partly filled, and no run started from a Jahn–Teller distortion that alternates from ion to ion. So r²SCAN+U could have missed a gap that needs such a distortion, or an order of the orbitals or charges.", "The crystal comes out as a metal with its U, which suits insulators: a U favours moments, and an order of charges or orbitals that would open a gap can be missed."]}, "run_times": {"this_property": ["Our DFT code, r²SCAN single point (10 atoms, 128 k-points, spin-polarised, light settings): 11 s on 4 vCPUs (AMD EPYC).", "Our DFT code, r²SCAN single point with exchange couplings (10 atoms, 1,183 k-points, spin-polarised): 16 min on 4 vCPUs (Intel Xeon).", "UppASD, classical Heisenberg Monte Carlo temperature scan with the model's ground state and spin waves (2 spins and 948 couplings per cell, supercells of some thousands of spins): 3.8 min on 2 vCPUs (AMD EPYC).", "Together these used 74 vCPU-minutes."]}}